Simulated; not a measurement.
{"reaction": "[Mo(H₂O)₆]³⁺ + NO₃⁻ ⇌ [Mo(NO₃)(H₂O)₅]²⁺ + H₂O", "what": "Binding of NO₃⁻, to give Mo(III) with 1 × nitrate, at a net charge of +2", "ligand": {"name": "nitrate", "as_a_neutral_molecule": "HNO₃", "SMILES_without_its_movable_protons,_and_with_its_donors_numbered": "[O-:1][N+]([O-:2])=[O:3]"}, "about": "An equilibrium in water at 25 °C and infinite dilution, of the sort that decides what wet etches, cleans and polishes dissolve and keep in solution. A complex here has one central atom, and is given in its lowest form found, with whatever number of bound waters that has. Ions and ligands are crossed to fill series, so many of these species would really precipitate, polymerise or react further, or form too slowly to be seen, and none of that is considered.", "series": ["Binding of NO₃⁻, to give M(III) with 1 × nitrate, at a net charge of +2", "Binding of L, with a charge of −1, to give Mo(III) with 1 × L, at a net charge of +2", "Binding of NO₃⁻, to give Mo(III) with n × nitrate, at a net charge of +3 − n"], "method": {"solvent": "There are two models of the water, both inside a continuum. The fuller one gives each solute 12 explicit outer waters, beyond any that are bound to its centre. The other has no outer waters. The continuum has no hydrogen bonds, and hydrates small or highly charged ions too weakly, so without outer waters a reaction that neutralises charge is often too favourable by many powers of ten.", "structures": "The learned potential OrbMol-v2, with a cheap continuum and corrections from DFT, searched the number of bound waters, the donors, the protons' places, the shape and the conformation. The lowest forms were then relaxed in B3LYP-D4 by PySCF, in C-PCM water with SMD's radii, with def2-SVP on H to F, def2-TZVP on heavier atoms (less the main groups' f functions), and diffuse functions on N, chalcogens and halogens. They were ranked by their free energy in ωB97M-V, the main method, less 8 kJ/mol for each bound water, which is our estimate of its gain from outer waters. The lowest was given outer waters, as were any close second and any likely form with one or two more bound waters, which may last only among outer ones. The lowest of those was then taken, by that method and the potential's vibrations, or by DFT's own where those were in doubt. It's used in every method. The model with no outer waters uses the form from which that cluster was begun, which needn't be its own lowest. Except under its clusters, a species is described below as it is with no outer waters.", "outer_waters": "The learned potential searched about 250 arrangements of the outer waters on that form, and B3LYP-D4 relaxed the whole of the likeliest cluster in which the solute keeps its protons and ligands. Its vibrations are from one-sided differences of DFT's forces, less the potential's estimate of their anharmonic error. A solute X has the chemical potential of X(H₂O)₁₂, less that of (H₂O)₁₂ at a twelfth of the liquid's concentration. One minimum so stands for the liquid's many arrangements. Bound waters may come off as it relaxes, which leaves more than 12 outer ones, and those further ones are subtracted at water's own chemical potential. The solute's conformation isn't searched again among the waters, so it may keep an inner hydrogen bond that they would really open. A free ligand, or an ion with only water's ligands, usually has the mean of two or three independent searches. Any CCSD(T) value with outer waters is ωB97M-V's, plus what CCSD(T) changes in the reaction without them, in which each proton is for this counted as H₃O⁺ less H₂O. There is none if a species has another form among the waters.", "free_energies": "All methods share the terms for nuclear motion: a rigid rotor with B3LYP-D4's unscaled harmonic vibrations, from differences of its forces, with Grimme's free-rotor entropy for modes under about 100 cm⁻¹. Small imaginary wavenumbers, which waters' nearly free turns often give, count as real. The terms include the spin's multiplicity and the symmetry number, which for a complex and its clusters is that of its donors on the nearest ideal polyhedron, halved if it's chiral and its ligand isn't. A linear complex has the whole molecule's, if that is larger. Other forms, conformers and orbital degeneracy aren't counted. Solutes are at 1 mol/L, and water is the pure liquid.", "stand_ins": "So it searched again, with a closed-shell element standing in for the centre, for the outer waters of [Mo(H₂O)₆]³⁺, and for the outer waters of [Mo(NO₃)(H₂O)₅]²⁺. DFT relaxed both results with the real element, and the second was taken if it was clearly lower or a new form.", "energies": "Final energies are single points by PySCF, in the def2-TZVPD basis with density fitting, in SMD's continuum of water at 25 °C, with SMD18's radii for Br and I and at least 2 Å for each metal. Elements past Kr have def2's scalar-relativistic core potentials, and there is no other relativity, no spin–orbit coupling and no counterpoise correction. The second continuum is C-PCM, with 1.2 times the van der Waals radii (1.32 Å for H, and at least 2.4 Å for metals) and no surface tensions. The values in a vacuum are on the same structures. There most ions with two or more negative charges don't bind their last electrons, which only the basis holds in. Open shells are unrestricted. Several fillings of the centre's open shell were tried where its levels lie close.", "water": "With outer waters, a water molecule's chemical potential is the step from (H₂O)₁₂ to (H₂O)₁₃, by the means of about 16 searches of each. Without them, it's that of one molecule in the continuum, at 55.34 mol/L.", "properties": "Charges, spins and Wiberg's bond orders are of ωB97M-V's orbitals in SMD, in intrinsic atomic orbitals that are built on the free atoms' Hartree–Fock orbitals. The frontier levels are that calculation's too, where the lowest empty one is often a diffuse state, and the dipole is about the centre of mass.", "tests": "Of 464 species that were searched again with twice the starts, 13 came out over 14 kJ/mol lower with outer waters, which is 2.5 powers of ten in a constant, and 13 as much higher. The largest fall was 25 kJ/mol. Of 925 searches of outer waters on ions that had several, 1 ended over 25 kJ/mol above their middle one, or the lower of two. Such a stray is left out, but wouldn't be noticed in a complex with a ligand, which nearly always has only one. In 189 reactions with no outer waters, ωB97M-V/def2-QZVPPD was 2.9 kJ/mol from the main method on average (4.2% of their free energies' mean size). In 189 reactions with no outer waters, ωB97M-V by Psi4 was 0.9 kJ/mol from the main method on average (1.3% of their free energies' mean size).", "runs": "The runs below include those on rival forms, whose warnings needn't apply to the forms that are used."}, "results": [{"model": "with 12 outer waters", "equation": "[Mo(H₂O)₆]³⁺ + NO₃⁻ ⇌ [Mo(NO₃)(H₂O)₅]²⁺ + H₂O", "known_error": "Against 553 binding constants that were measured, or follow from measured constants, ωB97M-V's values with 12 outer waters were 2.5 powers of ten off on average (50% of their mean size), with a mean error of +1.8. The other methods' average misses were: PBE0-D3(BJ) 3.3, r²SCAN-D4 2.9, CCSD(T) 2.5 (on 131). Between like-charged cases that differ only in the ion or the ligand, the 2741 changes were off by 67% of their measured mean size, and 92% of the 1754 of a power of ten or more had the right sign. Within one oxidation state, the 2708 changes were off by 67% of their measured mean size, and 92% of the 1736 of a power of ten or more had the right sign. The check of ωB97M-V, whose marks were 2 powers of ten, 50% and 85%, was missed. For the 270 with a ligand that we class, like this one, as binding by one donor, the mean error was +0.3, with a standard deviation of 1.9. For the 51 with this case's charges, the mean error was +0.3, with a standard deviation of 2.1. For the 27 with this ligand, the mean error was +0.6, with a standard deviation of 1.5. Too few have this ion to give an error for those.", "scatter": "Independent searches of one solute's outer waters scatter by about 6 kJ/mol, which here is a standard deviation of about 1.3 in the value.", "log₁₀ K of binding": {"ωB97M-V": 1.6, "PBE0-D3(BJ)": 3.1, "r²SCAN-D4": 3.1}, "agreement": "The 3 methods agree in sign, and span 1.5, or 94% of ωB97M-V's value. They share the structures and the model of the water, whose errors aren't in that spread."}, {"model": "with no outer waters", "equation": "[Mo(H₂O)₆]³⁺ + NO₃⁻ ⇌ [Mo(NO₃)(H₂O)₅]²⁺ + H₂O", "known_error": "Against 553 binding constants that were measured, or follow from measured constants, ωB97M-V's values with no outer waters were 9.3 powers of ten off on average (185% of their mean size), with a mean error of +9.3. The other methods' average misses were: PBE0-D3(BJ) 10.0, r²SCAN-D4 10.1, LC-ωPBE-D3(BJ) 10.4, CCSD(T) 9.1 (on 188). Between like-charged cases that differ only in the ion or the ligand, the 2741 changes were off by 121% of their measured mean size, and 93% of the 1754 of a power of ten or more had the right sign. Within one oxidation state, the 2708 changes were off by 120% of their measured mean size, and 93% of the 1736 of a power of ten or more had the right sign. The check of ωB97M-V, whose marks were 2 powers of ten, 50% and 85%, was missed. For the 270 with a ligand that we class, like this one, as binding by one donor, the mean error was +6.9, with a standard deviation of 5.1. For the 51 with this case's charges, the mean error was +10.5, with a standard deviation of 5.4. For the 27 with this ligand, the mean error was +2.0, with a standard deviation of 1.7. Too few have this ion to give an error for those.", "log₁₀ K of binding": {"ωB97M-V": 3.9, "PBE0-D3(BJ)": 4.3, "r²SCAN-D4": 5.4, "LC-ωPBE-D3(BJ)": 3.3}, "agreement": "The 4 methods agree in sign, and span 2.1, or 54% of ωB97M-V's value. They share the structures and the model of the water, whose errors aren't in that spread.", "in_another_continuum": {"ωB97M-V in C-PCM": 8.2}}], "free_energy's_parts_kJ_per_mol": {"ωB97M-V energy in a vacuum": -1151.2, "ωB97M-V SMD solvation": 1117.6, "B3LYP-D4 nuclear motion, with spin and symmetry": 11.4, "total with no outer waters": -22.2, "ωB97M-V change to the model with outer waters": 13.1, "total with 12 outer waters": -9.1}, "species": [{"species": "[Mo(H₂O)₆]³⁺", "spin": "quartet", "spins_tried": ["quartet"], "ωB97M-V_⟨S²⟩": 3.757, "coordination_number": 6, "shape": "octahedral", "bonds_to_the_centre": [{"donor": "H₂O", "B3LYP-D4_lengths_Å": [2.133, 2.134, 2.134, 2.136, 2.136, 2.136], "ωB97M-V_bond_orders": [0.38, 0.38, 0.38, 0.38, 0.38, 0.38]}], "ωB97M-V_charges_e": {"Mo": 1.62, "H₂O, on average": 0.23}, "ωB97M-V_spin_on_the_centre": 2.89, "most_positive_proton": {"on": "O", "ωB97M-V_charge_e": 0.454, "B3LYP-D4_bond_length_Å": 0.974}, "ωB97M-V_levels_eV": {"highest filled": -9.803, "lowest empty": 0.199}, "ωB97M-V_dipole_D": 5.13, "ωB97M-V_SMD_solvation_energy_kJ_per_mol": -1944.8, "B3LYP-D4_zero_point_energy_kJ_per_mol": 392.1, "symmetry_number": 24, "searched": {"relaxations by the learned potential": 264, "constitutions ranked by DFT": 4, "forms that DFT began to relax": 4}, "its_clusters_with_outer_waters": [{"hydrogen_bonds_given_to_the_outer_waters": 12, "hydrogen_bonds_taken_from_them": 3, "ωB97M-V_charge_on_them_e": 0.94, "B3LYP-D4_bonds_to_the_centre_Å": {"H₂O": [2.128, 2.128, 2.134, 2.15, 2.156, 2.162]}, "ωB97M-V_chemical_potential_less_that_with_no_outer_waters_kJ_per_mol": -83.3}, {"hydrogen_bonds_given_to_the_outer_waters": 12, "hydrogen_bonds_taken_from_them": 3, "ωB97M-V_charge_on_them_e": 0.89, "B3LYP-D4_bonds_to_the_centre_Å": {"H₂O": [2.122, 2.141, 2.144, 2.147, 2.154, 2.155]}, "ωB97M-V_chemical_potential_less_that_with_no_outer_waters_kJ_per_mol": -73.2}, {"hydrogen_bonds_given_to_the_outer_waters": 12, "hydrogen_bonds_taken_from_them": 3, "ωB97M-V_charge_on_them_e": 0.94, "B3LYP-D4_bonds_to_the_centre_Å": {"H₂O": [2.114, 2.132, 2.141, 2.143, 2.169, 2.171]}, "ωB97M-V_chemical_potential_less_that_with_no_outer_waters_kJ_per_mol": -76.7}]}, {"species": "NO₃⁻", "spin": "singlet", "ωB97M-V_most_negative_donor's_charge_e": -0.6, "ωB97M-V_levels_eV": {"highest filled": -9.76, "lowest empty": 1.329}, "ωB97M-V_dipole_D": 0.0, "ωB97M-V_SMD_solvation_energy_kJ_per_mol": -255.6, "B3LYP-D4_zero_point_energy_kJ_per_mol": 36.6, "symmetry_number": 6, "searched": {"relaxations by the learned potential": 132, "constitutions ranked by DFT": 1, "forms that DFT began to relax": 1}, "its_clusters_with_outer_waters": [{"hydrogen_bonds_given_to_the_outer_waters": 0, "hydrogen_bonds_taken_from_them": 5, "ωB97M-V_charge_on_them_e": -0.22, "ωB97M-V_chemical_potential_less_that_with_no_outer_waters_kJ_per_mol": 8.0}, {"hydrogen_bonds_given_to_the_outer_waters": 0, "hydrogen_bonds_taken_from_them": 5, "ωB97M-V_charge_on_them_e": -0.22, "ωB97M-V_chemical_potential_less_that_with_no_outer_waters_kJ_per_mol": 6.3}, {"hydrogen_bonds_given_to_the_outer_waters": 0, "hydrogen_bonds_taken_from_them": 6, "ωB97M-V_charge_on_them_e": -0.24, "ωB97M-V_chemical_potential_less_that_with_no_outer_waters_kJ_per_mol": 8.5}]}, {"species": "[Mo(NO₃)(H₂O)₅]²⁺", "spin": "quartet", "spins_tried": ["quartet"], "ωB97M-V_⟨S²⟩": 3.758, "coordination_number": 6, "shape": "octahedral", "opposite_each_other": ["H₂O and H₂O", "H₂O and H₂O", "H₂O and O of NO₃"], "bonds_to_the_centre": [{"donor": "O of NO₃", "B3LYP-D4_lengths_Å": [2.098], "ωB97M-V_bond_orders": [0.43]}, {"donor": "H₂O", "B3LYP-D4_lengths_Å": [2.126, 2.14, 2.14, 2.142, 2.142], "ωB97M-V_bond_orders": [0.39, 0.37, 0.37, 0.36, 0.36]}], "ωB97M-V_charges_e": {"Mo": 1.58, "NO₃": -0.67, "H₂O, on average": 0.22}, "ωB97M-V_spin_on_the_centre": 2.87, "most_positive_proton": {"on": "O", "ωB97M-V_charge_e": 0.453, "B3LYP-D4_bond_length_Å": 0.974}, "ωB97M-V_levels_eV": {"highest filled": -9.403, "lowest empty": -0.063}, "ωB97M-V_dipole_D": 22.25, "ωB97M-V_SMD_solvation_energy_kJ_per_mol": -1052.0, "B3LYP-D4_zero_point_energy_kJ_per_mol": 369.8, "symmetry_number": 4, "searched": {"relaxations by the learned potential": 176, "constitutions ranked by DFT": 9, "forms that DFT began to relax": 7}, "B3LYP-D4_harmonic_wavenumbers_cm⁻¹": "73i 17 58 70 79 108 117 122 129 131 137 146 162 176 179 223 292 307 381 389 397 398 432 435 440 451 462 621 682 684 689 713 726 776 799 814 1059 1307 1507 1580 1583 1584 1588 1596 3473 3706 3709 3711 3714 3749 3780 3785 3785 3785", "B3LYP-D4_atoms_Å": "Mo 0.000 0.000 0.000; O 1.421 0.942 1.223; N 2.671 0.664 1.441; O 3.175 -0.340 0.923; O 3.296 1.426 2.166; O 0.774 1.042 -1.701; O -1.262 1.686 0.393; O -1.578 -0.807 -1.202; O -0.756 -1.051 1.704; O 1.243 -1.678 -0.397; H -1.592 -0.748 2.100; H -2.226 1.550 0.400; H 1.338 -1.979 -1.318; H -1.950 -1.674 -0.959; H 0.156 1.590 -2.217; H -1.467 -0.809 -2.169; H 1.306 0.538 -2.342; H -0.805 -2.022 1.654; H -1.051 2.264 1.148; H 2.144 -1.478 -0.049", "its_clusters_with_outer_waters": [{"hydrogen_bonds_given_to_the_outer_waters": 8, "hydrogen_bonds_taken_from_them": 1, "ωB97M-V_charge_on_them_e": 0.78, "B3LYP-D4_bonds_to_the_centre_Å": {"O of NO₃": [2.133], "H₂O": [2.104, 2.13, 2.135, 2.135, 2.153]}, "ωB97M-V_chemical_potential_less_that_with_no_outer_waters_kJ_per_mol": -66.1}], "the_first_cluster's_B3LYP-D4_atoms_Å": "Mo 0.000 0.000 0.000; O 1.899 0.770 0.592; N 3.066 0.526 0.095; O 3.200 -0.383 -0.735; O 4.005 1.217 0.482; O 0.274 0.808 -1.957; O -0.812 1.884 0.655; O -1.958 -0.626 -0.448; O -0.272 -0.855 1.937; O 0.843 -1.843 -0.654; H -1.169 -0.711 2.364; H -1.713 1.867 1.143; H 0.400 -2.394 -1.370; H -2.203 -1.538 -0.095; H -0.267 1.632 -2.116; H -2.288 -0.587 -1.390; H 0.111 0.187 -2.721; H -0.162 -1.852 1.920; H -0.213 2.441 1.181; H 1.774 -1.694 -0.913; O -3.058 1.814 1.893; H -3.800 1.769 1.271; H -3.027 0.926 2.340; O -1.184 3.040 -1.928; H -2.088 2.955 -2.269; H -1.258 2.869 -0.967; O -0.209 -3.512 1.693; H -1.050 -3.489 1.175; H 0.483 -3.614 1.020; O -2.551 -3.049 0.354; H -3.329 -3.009 0.954; H -2.844 -3.386 -0.525; O -2.468 -0.347 5.778; H -3.302 -0.116 6.217; H -2.179 -1.162 6.219; O -2.660 -0.570 3.061; H -2.628 -0.525 4.048; H -3.294 -1.287 2.832; O -4.407 -5.250 -3.799; H -4.803 -5.958 -3.266; H -3.876 -5.715 -4.465; O -0.269 -3.257 -2.567; H -1.240 -3.460 -2.475; H 0.173 -4.091 -2.788; O -2.937 -3.480 -2.295; H -3.129 -2.575 -2.622; H -3.465 -4.108 -2.843; O -2.848 -0.754 -2.951; H -3.467 -0.101 -3.310; H -2.028 -0.697 -3.497; O -0.298 -0.900 -3.921; H -0.166 -1.823 -3.592; H 0.103 -0.851 -4.802; O -4.436 -2.588 2.300; H -5.318 -2.269 2.049; H -4.598 -3.286 2.954"}], "run_times": ["a search by a learned potential (OrbMol-v2, with a cheap continuum), with single points by B3LYP-D4 in C-PCM water in PySCF, 3 runs (3 to 19 atoms): 18 to 160 s each on 8 vCPUs (AMD EPYC).", "relaxation of the likeliest forms by B3LYP-D4 in C-PCM water, in PySCF, 2 runs (19 to 20 atoms): 290 to 929 s each on 8 vCPUs (AMD EPYC, Intel Xeon).", "a search by a learned potential (OrbMol-v2, with a cheap continuum), with single points and forces by B3LYP-D4 in C-PCM water in PySCF, 2 runs (19 to 20 atoms): 157 to 346 s each on 8 vCPUs (AMD EPYC, Intel Xeon).", "relaxation of the likeliest forms by B3LYP-D4 in C-PCM water, in PySCF, 2 runs (3 to 4 atoms): 17 to 21 s each on 4 vCPUs (AMD EPYC).", "vibrations by B3LYP-D4 in C-PCM water, in PySCF, 2 runs (3 to 4 atoms): 5 to 14 s each on 4 vCPUs (AMD EPYC, Intel Xeon).", "def2-TZVPD single points in PySCF, in four functionals in SMD water, and in ωB97M-V also in C-PCM and a vacuum, 9 runs (3 to 20 atoms): 11 to 989 s each on 4 vCPUs (AMD EPYC, Intel Xeon).", "vibrations by B3LYP-D4 in C-PCM water, in PySCF, 2 runs (19 to 20 atoms): 240 to 890 s each on 16 vCPUs (AMD EPYC).", "a search of outer waters by a learned potential (OrbMol-v2, with a cheap continuum), 7 runs (40 to 56 atoms): 555 to 1,243 s each on 32 vCPUs (AMD EPYC, Intel Xeon).", "relaxation with outer waters by B3LYP-D4 in C-PCM water, in PySCF, 9 runs (40 to 55 atoms): 320 to 1,372 s each on 16 vCPUs (AMD EPYC, Intel Xeon).", "a search of outer waters by a learned potential (OrbMol-v2, with a cheap continuum), with a closed-shell stand-in for the centre, 4 runs (55 to 56 atoms): 1,442 to 1,913 s each on 32 vCPUs (AMD EPYC).", "vibrations with outer waters by B3LYP-D4 in C-PCM water, in PySCF, 16 runs (40 to 56 atoms): 1,091 to 4,613 s each on 32 vCPUs (AMD EPYC, Intel Xeon).", "def2-TZVPD single points in PySCF, in three functionals in SMD water, 3 runs (55 atoms): 1,225 to 1,323 s each on 16 vCPUs (AMD EPYC).", "def2-TZVPD single points in PySCF, in three functionals in SMD water, 3 runs (40 atoms): 1,095 to 1,129 s each on 8 vCPUs (Intel Xeon).", "relaxation with outer waters by B3LYP-D4 in C-PCM water, in PySCF, 2 runs (56 atoms): 910 to 2,419 s each on 32 vCPUs (AMD EPYC).", "def2-TZVPD single points in PySCF, in three functionals in SMD water (56 atoms): 1,225 s on 32 vCPUs (AMD EPYC)."]}